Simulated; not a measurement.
{"formula": "MgZn7Se8", "space_group": "F-43m", "property": "a dopant's or impurity's charge states, levels and formation energy", "of": {"defect": "Ge on Mg's site"}, "series": ["Guests on Mg's site in MgZn7Se8 (F-43m)", "Ge on Mg's site in different crystals"], "results": {"r²SCAN": {"method": {"name": "r²SCAN supercell at one k-point, searched from several starting structures in PBEsol, corrected for its size, and set against HSE06's band edges, with the energies of the states that are stable or nearly so from a larger supercell of 128 atoms", "program": "VASP 6.6.1 for the supercells and the alignment of the band edges, and our DFT code for the host's permittivities, gap in HSE06 and competing phases, with our own scripts for the search, the relaxations and the size correction", "known_error": "As it's run here, against 16 measured levels of s and p elements on a site (12 in Si or Ge), this method was 0.09 eV off on average, or 7% of the gap (34% at worst), where guessing mid-gap is 31% off. That passed our mark. It gave no value for 2 more. The tests of the method as it's run here weren't blind: the calculation, and our rules for which values count, were refined after results on those cases had been seen, though nothing was fitted to them. Formation energies were checked only for 8 interstitial 3d metals in Si, and were 0.43 eV (16%) from measured ones on average, and mostly too low.", "formation_energies": "They are VASP's, all shifted by under 0.01 eV, which is our DFT code's difference from it on single points at a charge of +1, each with its own elements. That is because VASP's PAW files here are lighter."}, "values": {"host_band_gap_in_HSE06_eV": 2.5, "stable_charges": [2, 1, 0], "further_charges_may_be_stable": true, "transition_levels": [{"charges": "+2/+1", "above_valence_band_eV": 1.16, "below_conduction_band_eV": 1.34}, {"charges": "+1/0", "above_valence_band_eV": 1.49, "below_conduction_band_eV": 1.01}], "formation_energy_with_fermi_level_at_valence_band_top_eV": {"+2": -1.39, "+1": -0.23, "0": 1.25}, "formation_energy_with_fermi_level_in_mid_gap_eV": 1.02, "growth_for_these_energies": {"favours_the_defect": "most", "chemical_potentials_from_elements_at_0_K_eV": {"Ge": 0.0, "Mg": -2.42}, "in_equilibrium_with": ["the phases into which the crystal would decompose, in its place", "elemental Ge", "solid Mg₂GeSe₄ from the Materials Project", "solid MgSe from the Materials Project"]}, "unpaired_electrons": {"+2": 0, "+1": 1, "0": 0}, "capture_of_a_carrier": {"charge_before": 2, "captures": "electron", "zero_phonon_line_eV": 1.34, "relaxation_energy_eV": 0.53, "mean_phonon_energy_meV": 24, "huang_rhys_factor": 22.1, "classical_barrier_to_nonradiative_capture_eV": 0.32, "emission_peak_if_radiative_eV": 0.82, "emission_width_at_300_K_eV": 0.4}}, "bader_charges": {"method": "Bader's partition of r²SCAN's density in our DFT code, on VASP's structures and spins, in units of e. They are usually much smaller than formal charges.", "by_the_cell's_charge": {"+2": {"guest": 1.05, "atom_that_it_replaces": 1.64, "nearest_neighbours": [{"element": "Se", "count": 4, "mean_charge": -0.68, "in_the_perfect_crystal": -1.04}]}, "+1": {"guest": 0.84, "atom_that_it_replaces": 1.64, "nearest_neighbours": [{"element": "Se", "count": 4, "mean_charge": -0.73, "in_the_perfect_crystal": -1.04}]}, "0": {"guest": 0.73, "atom_that_it_replaces": 1.64, "nearest_neighbours": [{"element": "Se", "count": 4, "mean_charge": -0.81, "in_the_perfect_crystal": -1.04}]}}}, "second_code": {"method": "Our DFT code repeated the stable states in r²SCAN as single points on VASP's structures and spins, with its own PAW files and its own energies of the elements. It then searched each for a lower electronic state, with the spin free and the atoms held. The structures, the band edges, any change in a larger supercell and any hydrogen-like estimate are taken from the first calculation, so those aren't checked.", "levels_above_valence_band": {"(+2/+1)": {"VASP_eV": 1.16, "dft_eV": 1.16, "difference_as_percent_of_the_gap": 0.0}, "(+1/0)": {"VASP_eV": 1.49, "dft_eV": 1.51, "difference_as_percent_of_the_gap": 1.0}}, "formation_energy_from_the_elements_in_mid_gap": {"VASP_eV": 3.44, "dft_eV": 3.44, "difference_as_percent": 0.0}, "search_by_charge": {"+2": "It found no state more than 0.05 eV lower.", "+1": "It found no state more than 0.05 eV lower.", "0": "It found no state more than 0.05 eV lower."}}, "g0w0": {"method": "Our DFT code ran G₀W₀ from r²SCAN, without spin–orbit coupling, on the host's own cell, with a k-mesh of 2×2×2, and on the defect's closed shells, with the supercell's 64 sites and one k-point. A closed shell's quasiparticle gives the level with the atoms held, and our own code corrects that for the cell's size, taking its charge as a point. VASP's energy of the relaxation that follows is added where an electron leaves, and subtracted where one arrives. A level that takes several electrons at once is the mean of its steps. These levels weren't converged in the cell's size or checked against measurements, and a d or f level can depend strongly on the functional from which G₀W₀ starts.", "host's_gap_eV": 2.88, "levels": {"(+2/+1)": {"r²SCAN's_level_as_percent_of_HSE06's_gap": 46, "G₀W₀'s_level_above_its_valence_band_eV": 1.47, "as_percent_of_its_gap": 51, "steps": [{"from_charge": 2, "to_charge": 1, "G₀W₀'s_level_with_the_atoms_held_eV": 2.08, "r²SCAN's_relaxation_energy_eV": 0.53, "change_in_a_larger_supercell_eV": -0.08}]}, "(+1/0)": {"r²SCAN's_level_as_percent_of_HSE06's_gap": 59, "G₀W₀'s_level_above_its_valence_band_eV": 1.69, "as_percent_of_its_gap": 59, "steps": [{"from_charge": 0, "to_charge": 1, "G₀W₀'s_level_with_the_atoms_held_eV": 1.24, "r²SCAN's_relaxation_energy_eV": 0.44, "change_in_a_larger_supercell_eV": 0.01}]}}}}, "HSE06": {"method": {"name": "HSE06 supercell at one k-point, with the atoms relaxed from where r²SCAN left them after a search in PBEsol, and corrected for its size, with r²SCAN's changes of energy in a larger supercell of 128 atoms", "program": "Our DFT code, after the semilocal runs in VASP 6.6.1, with our own scripts for the search, the relaxations and the size correction", "known_error": "As it's run here, against 18 measured levels of s and p elements on a site (13 in Si or Ge), this method was 0.08 eV off on average, or 9% of the gap (36% at worst), and mostly too high, where guessing mid-gap is 32% off. That passed our mark. The tests of the method as it's run here weren't blind: the calculation, and our rules for which values count, were refined after results on those cases had been seen, though nothing was fitted to them."}, "values": {"host_band_gap_eV": 2.5, "stable_charges": [2, 1, 0], "further_charges_may_be_stable": true, "transition_levels": [{"charges": "+2/+1", "above_valence_band_eV": 1.25, "below_conduction_band_eV": 1.25}, {"charges": "+1/0", "above_valence_band_eV": 1.52, "below_conduction_band_eV": 0.98}], "capture_of_a_carrier": {"charge_before": 2, "captures": "electron", "zero_phonon_line_eV": 1.25, "relaxation_energy_eV": 0.56, "mean_phonon_energy_meV": 24, "huang_rhys_factor": 22.8, "classical_barrier_to_nonradiative_capture_eV": 0.22, "emission_peak_if_radiative_eV": 0.69, "emission_width_at_300_K_eV": 0.41}}}, "DD-RSH-CAM": {"method": {"name": "DD-RSH-CAM supercell at one k-point, with the atoms relaxed from where r²SCAN left them after a search in PBEsol, and corrected for its size, with r²SCAN's changes of energy in a larger supercell of 128 atoms", "program": "Our DFT code, after the semilocal runs in VASP 6.6.1, with our own scripts for the search, the relaxations and the size correction", "known_error": "As it's run here, against 16 measured levels of s and p elements on a site (13 in Si or Ge), this method was 0.10 eV off on average, or 10% of the gap (42% at worst), and mostly too high, where guessing mid-gap is 31% off. That passed our mark. It gave no value for 2 more. The tests of the method as it's run here weren't blind: the calculation, and our rules for which values count, were refined after results on those cases had been seen, though nothing was fitted to them."}, "values": {"host_band_gap_eV": 3.2, "stable_charges": [2, 1, 0], "further_charges_may_be_stable": true, "transition_levels": [{"charges": "+2/+1", "above_valence_band_eV": 1.68, "below_conduction_band_eV": 1.52}, {"charges": "+1/0", "above_valence_band_eV": 1.92, "below_conduction_band_eV": 1.28}], "capture_of_a_carrier": {"charge_before": 1, "captures": "hole", "zero_phonon_line_eV": 1.68, "relaxation_energy_eV": 0.62, "mean_phonon_energy_meV": 23, "huang_rhys_factor": 27.0, "classical_barrier_to_nonradiative_capture_eV": 0.46, "emission_peak_if_radiative_eV": 1.06, "emission_width_at_300_K_eV": 0.43}}}}, "agreement": "The functionals r²SCAN, HSE06 and DD-RSH-CAM agree that this defect can turn positive (a donor level), and that it is stable at a charge of +2, +1 and 0. A level counts here however deep it is, and needn't dope the crystal. Further charges may be stable in each. Of the levels that can be compared, (+2/+1) differs most: r²SCAN, HSE06 and DD-RSH-CAM put it 46%, 50% and 52% of the way up their gaps, and differ by 6% of the gap. These results aren't independent: the hybrids start from r²SCAN's structures and spins, or from each other's, and try no other charge, and r²SCAN takes HSE06's band edges.", "formation_energy_from_the_elements_in_mid_gap": {"about": "The guest comes from its element at 0 K, and any atom that it replaces returns to its own, so no compound limits their chemical potentials. The Fermi level is in the middle of HSE06's gap, and each method has its own lowest charge there. The elements have r²SCAN's structures and magnetic orders in each method, but for weak moments and moves worth under 0.05 eV, and any change that r²SCAN found in a larger supercell is added in each. Unless it's noted otherwise, the r²SCAN and rev-vdW-DF2 values are VASP's, shifted by our DFT code's difference from it on single points in r²SCAN. The HSE06 value comes from the same code and supercells as its levels, with no dispersion forces. The rev-vdW-DF2 value comes from single points in VASP on r²SCAN's structures and spins, at each charge within 0.5 eV of the lowest in r²SCAN. HSE06's and rev-vdW-DF2's formation energies haven't been checked against measurements.", "r²SCAN": {"program": "VASP, shifted towards our DFT code", "charge": 1, "energy_eV": 3.44}, "HSE06": {"program": "our DFT code", "charge": 1, "energy_eV": 3.34, "by_charge_with_fermi_level_at_valence_band_top_eV": {"+2": 0.84, "+1": 2.09, "0": 3.6}}, "rev-vdW-DF2": {"program": "VASP, shifted towards our DFT code", "charge": 1, "energy_eV": 2.95}, "agreement": {"on_the_sign": "they agree", "spread_eV": 0.49, "spread_as_percent_of_the_mean_size": 15}}, "explaining_quantities": {"about": "These are for the first supercell, and the charges that came out stable, except those whose energy is only an estimate. Each functional relaxes from the last one's structure, and stops once it's predicted to gain under 8 meV more (16 in r²SCAN, after its first step), so distances may be a few hundredths of an Å off its own minimum, or still the last one's. One k-point can split bonds that should be equal, by as much as 6% for a soft centre in a narrow gap, and so a splitting of that size doesn't show a real distortion. A guest's move off its site may be false too. Orbitals are Kohn–Sham ones at the supercell's one k-point, which misses the band edges, and count from that functional's own valence-band top with no correction for the cell's charge, so they aren't transition levels. The nearest atoms needn't all be bonded.", "host_band_edges_on_r²SCAN's_structure_with_the_mean_potentials_aligned": {"r²SCAN": {"valence_band_top_eV": 0.0, "conduction_band_bottom_eV": 1.95}, "HSE06": {"valence_band_top_eV": -0.34, "conduction_band_bottom_eV": 2.16}}, "host_static_permittivity_in_r²SCAN_principal_values": [9.2, 9.2, 9.2], "r²SCAN": {"moments_and_shares": "within VASP's atomic spheres", "nearest_atoms_of_the_replaced_atom_Å": {"Se": [2.52, 2.52, 2.52, 2.52]}, "by_charge": {"+2": {"nearest_atoms_Å": {"Se": [2.41, 2.41, 2.41, 2.41]}, "guest_off_its_site_Å": 0.01, "largest_move_of_a_host_atom_Å": 0.12, "the_cell's_moment_μB": 0, "highest_filled_orbital": {"eV": -0.2, "percent_on_the_guest": 0}, "lowest_empty_orbital": {"eV": 1.63, "percent_on_the_guest": 28}}, "+1": {"no_atom_moved_in_this_functional": true, "nearest_atoms_Å": {"Se": [2.53, 2.54, 2.54, 2.54]}, "guest_off_its_site_Å": 0.01, "largest_move_of_a_host_atom_Å": 0.05, "the_cell's_moment_μB": 1, "moment_on_the_guest_μB": 0.17, "highest_filled_orbital": {"eV": 1.03, "percent_on_the_guest": 26}, "lowest_empty_orbital": {"eV": 1.51, "percent_on_the_guest": 26}}, "0": {"nearest_atoms_Å": {"Se": [2.64, 2.67, 2.67, 2.67]}, "guest_off_its_site_Å": 0.21, "largest_move_of_a_host_atom_Å": 0.22, "the_cell's_moment_μB": 0, "highest_filled_orbital": {"eV": 1.06, "percent_on_the_guest": 23}, "lowest_empty_orbital": {"eV": 2.76, "percent_on_the_guest": 1}}}}, "HSE06": {"moments_and_shares": "Hirshfeld's and Voronoi's, in our DFT code", "nearest_atoms_of_the_replaced_atom_Å": {"Se": [2.52, 2.52, 2.52, 2.52]}, "by_charge": {"+2": {"nearest_atoms_Å": {"Se": [2.39, 2.39, 2.39, 2.39]}, "guest_off_its_site_Å": 0.0, "largest_move_of_a_host_atom_Å": 0.13, "the_cell's_moment_μB": 0, "highest_filled_orbital": {"eV": -0.23, "percent_on_the_guest": 0}, "lowest_empty_orbital": {"eV": 2.29, "percent_on_the_guest": 20}}, "+1": {"no_atom_moved_in_this_functional": true, "nearest_atoms_Å": {"Se": [2.53, 2.54, 2.54, 2.54]}, "guest_off_its_site_Å": 0.01, "largest_move_of_a_host_atom_Å": 0.05, "the_cell's_moment_μB": 1, "moment_on_the_guest_μB": 0.17, "highest_filled_orbital": {"eV": 1.21, "percent_on_the_guest": 19}, "lowest_empty_orbital": {"eV": 2.06, "percent_on_the_guest": 20}}, "0": {"nearest_atoms_Å": {"Se": [2.62, 2.66, 2.66, 2.66]}, "guest_off_its_site_Å": 0.21, "largest_move_of_a_host_atom_Å": 0.2, "the_cell's_moment_μB": 0, "highest_filled_orbital": {"eV": 1.22, "percent_on_the_guest": 18}, "lowest_empty_orbital": {"eV": 3.34, "percent_on_the_guest": 1}}}}, "DD-RSH-CAM": {"moments_and_shares": "Hirshfeld's and Voronoi's, in our DFT code", "nearest_atoms_of_the_replaced_atom_Å": {"Se": [2.51, 2.51, 2.51, 2.51]}, "by_charge": {"+2": {"nearest_atoms_Å": {"Se": [2.38, 2.38, 2.38, 2.38]}, "guest_off_its_site_Å": 0.01, "largest_move_of_a_host_atom_Å": 0.13, "the_cell's_moment_μB": 0, "highest_filled_orbital": {"eV": -0.24, "percent_on_the_guest": 0}, "lowest_empty_orbital": {"eV": 2.92, "percent_on_the_guest": 21}}, "+1": {"no_atom_moved_in_this_functional": true, "nearest_atoms_Å": {"Se": [2.51, 2.52, 2.52, 2.52]}, "guest_off_its_site_Å": 0.01, "largest_move_of_a_host_atom_Å": 0.05, "the_cell's_moment_μB": 1, "moment_on_the_guest_μB": 0.18, "highest_filled_orbital": {"eV": 1.44, "percent_on_the_guest": 20}, "lowest_empty_orbital": {"eV": 2.7, "percent_on_the_guest": 21}}, "0": {"nearest_atoms_Å": {"Se": [2.6, 2.64, 2.64, 2.64]}, "guest_off_its_site_Å": 0.22, "largest_move_of_a_host_atom_Å": 0.21, "the_cell's_moment_μB": 0, "highest_filled_orbital": {"eV": 1.44, "percent_on_the_guest": 20}, "lowest_empty_orbital": {"eV": 4.04, "percent_on_the_guest": 2}}}}}, "structure": {"host": {"relaxed_in": "r²SCAN", "relaxed_by": "our DFT code", "cell": {"a": 11.404}, "sites": [["Mg", "4a", 0, 0, 0], ["Zn", "4b", 0.5, 0.5, 0.5], ["Zn", "24g", 0.0001, 0.25, 0.25], ["Se", "16e", 0.128, 0.128, 0.128], ["Se", "16e", 0.6251, 0.6251, 0.6251]], "starting_structure": "an ordered model of a disordered alloy, made by putting other elements into a structure from the Materials Project or the Crystallography Open Database and relaxing it with the learned potential PET-OMat"}, "defect_in_r²SCAN": {"supercell_vectors_Å": [[0.0, 11.404, 0.0], [-11.404, 0.0, 0.0], [0.0, 0.0, 11.404]], "the_16_nearest_atoms_from_the_guest_by_charge_Å": {"+2": [["Se", 1.39, 1.39, 1.39], ["Se", -1.39, -1.39, 1.39], ["Se", 1.4, -1.38, -1.39], ["Se", -1.38, 1.4, -1.39], ["Zn", 2.88, 0.08, -2.88], ["Zn", 0.08, 2.88, -2.88], ["Zn", -2.88, -0.08, -2.88], ["Zn", -0.08, -2.88, -2.88], ["Zn", 2.88, 2.88, -0.08], ["Zn", -2.89, -2.88, -0.07], ["Zn", 2.89, -0.07, 2.89], ["Zn", 2.89, -2.88, 0.08], ["Zn", -0.08, 2.89, 2.89], ["Zn", 0.08, -2.89, 2.89], ["Zn", -2.89, 2.89, 0.08], ["Zn", -2.89, 0.08, 2.89]], "+1": [["Se", -1.46, -1.46, 1.46], ["Se", 1.45, 1.45, 1.49], ["Se", 1.45, -1.49, -1.45], ["Se", -1.49, 1.45, -1.45], ["Zn", 2.86, 0.02, -2.86], ["Zn", 0.02, 2.86, -2.86], ["Zn", 2.86, 2.86, -0.02], ["Zn", -2.89, -0.05, -2.86], ["Zn", 2.86, -0.05, 2.89], ["Zn", 2.86, -2.89, 0.05], ["Zn", -0.05, 2.87, 2.89], ["Zn", -0.05, -2.89, -2.86], ["Zn", -2.89, 2.87, 0.05], ["Zn", -2.88, -2.88, -0.03], ["Zn", 0.03, -2.88, 2.88], ["Zn", -2.88, 0.03, 2.88]], "0": [["Se", -1.52, -1.53, 1.52], ["Se", 1.42, 1.42, 1.76], ["Se", 1.42, -1.76, -1.42], ["Se", -1.76, 1.42, -1.42], ["Zn", -0.17, 2.73, -2.73], ["Zn", 2.73, 2.73, 0.17], ["Zn", 2.73, -0.17, -2.73], ["Zn", -3.04, 2.76, 0.15], ["Zn", -0.15, 2.76, 3.04], ["Zn", -3.04, -0.15, -2.76], ["Zn", 2.76, -0.15, 3.04], ["Zn", -0.15, -3.05, -2.76], ["Zn", 2.76, -3.05, 0.15], ["Zn", -2.95, -0.1, 2.95], ["Zn", -2.95, -2.95, 0.09], ["Zn", -0.09, -2.95, 2.95]]}}}, "notes": {"on all the methods": ["Charges from +2 to 0 were calculated, in a supercell of 64 atoms whose images lie 11.4 Å apart. There, at one mean-value k-point, away from Γ, VASP relaxed 22 defect structures with PBEsol, and then, with r²SCAN, the best at each charge that the defect held. A relaxation stops, often at its first step in the second functional, once it is predicted to gain under 4 meV more in the first or 8 meV in the second (16 after its first step), and that gain is counted. One that runs out of steps may have up to 50 meV left. The size correction (after Kumagai and Oba) uses a static permittivity of 9.2. Of the structures in PBEsol, 12 began from random distortions, at charges of +2, +1 and 0. Where PBEsol left other forms near the best there, the lowest few were relaxed in r²SCAN too. That stage found no clearly lower state that is counted.", "No run was made at a negative charge, since the search stops where PBEsol shows no level of the defect's own for more electrons, so such a state isn't ruled out.", "Only the nearest neighbours are listed, so longer bonds may be left out.", "Every value leaves out spin–orbit coupling, which in r²SCAN narrows the host's gap by 0.12 eV (6%).", "The host was relaxed with its symmetry kept. On a coarser k-mesh that both codes took, VASP's gap with the supercell's PAW files differs from our DFT code's in HSE06 by −0.019 eV (−0.7%), and in DD-RSH-CAM by −0.023 eV (−0.7%).", "DD-RSH-CAM's share of exact exchange comes from the electronic permittivity in r²SCAN, and wasn't made self-consistent. Fitted to the screening in the random-phase approximation on r²SCAN's bands, its inverse range is 1.22 Å⁻¹.", "The search can still miss a lower structure. In 91 settled defects of a random sample, twelve further random starting structures at each charge that they held lowered the least energy at some Fermi level by over 0.1 eV in 11, in r²SCAN's first supercell. The median of those falls was 0.4 eV (17% of the gap), and the largest 1.9 eV. Counting unstable charges too, 27 of 424 states fell by over 0.1 eV. This record's values include no such further random structures.", "To scale any error here, 0.1 eV is 4% of this crystal's gap in HSE06. The tests and other runs of ours that the methods' notes cite mostly used earlier builds of the programs."], "on r²SCAN": ["Aligned by the mean electrostatic potential, HSE06's valence-band top lies 0.34 eV below r²SCAN's, and its conduction-band bottom 0.20 eV above r²SCAN's, whose gap is 1.95 eV with the supercell's settings. Unless it is said below, a deep level stays put while those edges move, so its depth changes by that edge's shift.", "With r²SCAN, VASP also relaxed the states that are stable or nearly so in a larger supercell, of 128 atoms whose images lie 16.1 Å apart, and corrected them likewise. That changed their energies by +0.11 eV at +2, +0.03 eV at +1 and +0.04 eV at 0. The results include those changes, while the structures and the relaxation that follows a capture are the first cell's. Any other charge takes the change of the nearest one that was repeated. Counting from the valence-band top, the first cell alone gave (+2/+1) at 1.24 eV; (+1/0) at 1.48 eV.", "At a charge of +2, it has 4 Se at 2.41 Å, where Mg had 4 Se at 2.53 Å. At a charge of +1, with one unpaired electron and 86% of the atoms' spin on one Ge and four Se, it has 4 Se at 2.53 Å, where Mg had 4 Se at 2.53 Å. At a charge of 0, it has 4 Se at 2.64 to 2.67 Å, where Mg had 4 Se at 2.53 Å.", "These energies put the crystal 8 meV per atom above its competing phases of other formulas, which is within the functional's error, so it is taken as level with them, which narrows the chemical potentials' range or fixes them.", "At a charge of +2 the defect can capture an electron from the conduction-band bottom, which frees 1.34 eV. The atoms then move, by 2.8 amu^½ Å in mass-weighted distance, and give 0.53 eV to phonons, so the emission peaks at 0.82 eV. Of that relaxation, 0.06 eV is the correction for the cell's size, mostly for the ions' polarisation beyond it. The motion and its forces are only those within the cell. By the forces that set off that motion, the phonons' mean energy is 24 meV, and so the Huang–Rhys factor is 22. That makes the band 0.26 eV wide at half its height in the cold, and 0.40 eV at 300 K. The two states' parabolas cross 0.32 eV up, which is the classical barrier to capture without light. Any error in HSE06's gap passes into these energies. Stiff modes rule the phonons' mean energy, so the Huang–Rhys factor is a lower bound. In our tests of an earlier version of this method in GaN, emission peaks were 0.15 to 0.9 eV too low, or 4 to 26% of its gap.", "With the Fermi level less than 0.69 eV above the valence-band top its energy is below zero, so it would form until it had pushed the Fermi level back.", "HSE06 often makes so wide a gap too narrow, by a few tenths of an eV or, in the widest, by over 2 eV, so levels may lie further from one edge or both than is given, and one just inside the true gap may be missed. The edges' error also passes into the formation energies of charged states, and of those with a shallow or localised carrier.", "The chemical potentials rest on energies at 0 K in r²SCAN, by our DFT code, of the elements, the host and any competing phases, each relaxed within its symmetry and searched for lower magnetic states in small cells. Those phases were picked from lists of known and predicted crystals by earlier calculations and learned potentials' estimates, so one may have been missed. Unmeasured cells that seem to be only the host with a little of the guest weren't counted."], "on HSE06": ["Our DFT code then relaxed the perfect cell and three of the defect's structures in HSE06, on the same lattice. The perfect cell's atoms hardly moved. The valence-band top and the gap of 2.50 eV are HSE06's by our DFT code for the crystal's own cell, whose atoms were relaxed likewise, but on a k-mesh and with its symmetry kept. That hardly changed the gap.", "At each structure's end our DFT code searched for a lower electronic state, with the net spin free. The atoms were held in that search, so it can miss a state that is lower only once they have moved. For the states that count it found none more than 0.03 eV lower.", "With r²SCAN, VASP also relaxed the states that are stable or nearly so in a larger supercell, of 128 atoms whose images lie 16.1 Å apart, and corrected them likewise. That changed their energies by +0.11 eV at +2, +0.03 eV at +1 and +0.04 eV at 0. HSE06 wasn't run in that cell, and its energies at those charges are given the same changes. Any other charge takes the change of the nearest one that was repeated.", "As the Fermi level rises through the gap, the defect's charge goes from +2 to +1, then 0. (+2/+1) lies 1.25 eV above the valence-band top and 1.25 eV below the conduction-band bottom. (+1/0) lies 1.52 eV above the valence-band top and 0.98 eV below the conduction-band bottom. No negative state was found to be stable in the gap.", "Counting from the valence-band top, the study from r²SCAN's energies, in the same gap, has (+2/+1) at 1.15 eV; (+1/0) at 1.48 eV.", "At a charge of +2, it has 4 Se at 2.39 Å, where Mg had 4 Se at 2.53 Å. At a charge of +1, with one unpaired electron and 80% of the atoms' spin on one Ge and four Se, it has 4 Se at 2.53 Å, where Mg had 4 Se at 2.53 Å. At a charge of 0, it has 4 Se at 2.62 to 2.66 Å, where Mg had 4 Se at 2.53 Å.", "The defect's own relaxation in HSE06 gained 0.01 eV at +2, 0.00 eV at +1 and 0.01 eV at 0.", "At a charge of +2 the defect can capture an electron from the conduction-band bottom, which frees 1.25 eV. The atoms then move, by 2.9 amu^½ Å in mass-weighted distance, and give 0.56 eV to phonons, so the emission peaks at 0.69 eV. Of that relaxation, 0.08 eV is the correction for the cell's size, mostly for the ions' polarisation beyond it. The motion and its forces are only those within the cell. By the forces that set off that motion, the phonons' mean energy is 24 meV, and so the Huang–Rhys factor is 23. That makes the band 0.27 eV wide at half its height in the cold, and 0.41 eV at 300 K. The two states' parabolas cross 0.22 eV up, which is the classical barrier to capture without light. Any error in HSE06's gap passes into these energies. Stiff modes rule the phonons' mean energy, so the Huang–Rhys factor is a lower bound. This hybrid's light, as it's calculated here, wasn't checked against measurement.", "HSE06 often makes so wide a gap too narrow, by a few tenths of an eV or, in the widest, by over 2 eV, so levels may lie further from one edge or both than is given, and one just inside the true gap may be missed."], "on DD-RSH-CAM": ["Our DFT code then relaxed the perfect cell and three of the defect's structures in DD-RSH-CAM, on the same lattice. The perfect cell's atoms moved by up to 0.01 Å, which gained 0.02 eV, and the defect's structures were given the same moves beforehand. The valence-band top and the gap of 3.20 eV are DD-RSH-CAM's by our DFT code for the crystal's own cell, whose atoms were relaxed likewise, but on a k-mesh and with its symmetry kept. That hardly changed the gap. DD-RSH-CAM's share of exact exchange falls from 100% at short range to 16% at long range, which is the inverse of the crystal's electronic permittivity, and is half way between at 0.4 Å.", "At each structure's end our DFT code searched for a lower electronic state, with the net spin free. The atoms were held in that search, so it can miss a state that is lower only once they have moved. For the states that count it found none more than 0.03 eV lower.", "With r²SCAN, VASP also relaxed the states that are stable or nearly so in a larger supercell, of 128 atoms whose images lie 16.1 Å apart, and corrected them likewise. That changed their energies by +0.11 eV at +2, +0.03 eV at +1 and +0.04 eV at 0. DD-RSH-CAM wasn't run in that cell, and its energies at those charges are given the same changes. Any other charge takes the change of the nearest one that was repeated.", "As the Fermi level rises through the gap, the defect's charge goes from +2 to +1, then 0. (+2/+1) lies 1.68 eV above the valence-band top and 1.52 eV below the conduction-band bottom. (+1/0) lies 1.92 eV above the valence-band top and 1.28 eV below the conduction-band bottom. No negative state was found to be stable in the gap.", "Counting from the valence-band top, the study from r²SCAN's energies, in HSE06's gap of 2.5 eV, has (+2/+1) at 1.15 eV; (+1/0) at 1.48 eV. That puts (+2/+1) 1.34 eV and (+1/0) 1.01 eV below HSE06's conduction-band bottom.", "At a charge of +2, it has 4 Se at 2.38 Å, where Mg had 4 Se at 2.52 Å. At a charge of +1, with one unpaired electron and 80% of the atoms' spin on one Ge and four Se, it has 4 Se at 2.52 Å, where Mg had 4 Se at 2.52 Å. At a charge of 0, it has 4 Se at 2.60 to 2.64 Å, where Mg had 4 Se at 2.52 Å.", "The defect's own relaxation in DD-RSH-CAM gained 0.01 eV at +2, 0.00 eV at +1 and 0.01 eV at 0.", "At a charge of +1 the defect can capture a hole from the valence-band top, which frees 1.68 eV. The atoms then move, by 2.9 amu^½ Å in mass-weighted distance, and give 0.62 eV to phonons, so the emission peaks at 1.06 eV. Of that relaxation, 0.10 eV is the correction for the cell's size, mostly for the ions' polarisation beyond it. The motion and its forces are only those within the cell. By the forces that set off that motion, the phonons' mean energy is 23 meV, and so the Huang–Rhys factor is 27. That makes the band 0.28 eV wide at half its height in the cold, and 0.43 eV at 300 K. The two states' parabolas cross 0.46 eV up, which is the classical barrier to capture without light. Any error in DD-RSH-CAM's gap passes into these energies. Stiff modes rule the phonons' mean energy, so the Huang–Rhys factor is a lower bound. This hybrid's light, as it's calculated here, wasn't checked against measurement."]}, "run_times": ["HSE06 single point, with a search for lower states, in our DFT code, 2 runs (64 atoms): 235 to 729 s each on 8 vCPUs (AMD EPYC, Intel Xeon).", "HSE06 relaxation, with a search for lower states, in our DFT code, 4 runs (64 atoms): 91 to 579 s each on 8 vCPUs (AMD EPYC, Intel Xeon).", "HSE06 band edges of the host in our DFT code (16 atoms): 20 s on 16 vCPUs (AMD EPYC).", "HSE06 relaxation of the host's own cell in our DFT code (16 atoms): 105 s on 8 vCPUs (Intel Xeon).", "HSE06 band edges of the host in our DFT code (16 atoms): 64 s on 8 vCPUs (AMD EPYC).", "DD-RSH-CAM single point, with a search for lower states, in our DFT code, 2 runs (64 atoms): 146 to 280 s each on 8 vCPUs (AMD EPYC).", "DD-RSH-CAM relaxation, with a search for lower states, in our DFT code, 4 runs (64 atoms): 210 to 772 s each on 8 vCPUs (AMD EPYC, Intel Xeon).", "DD-RSH-CAM band edges of the host in our DFT code (16 atoms): 48 s on 16 vCPUs (AMD EPYC).", "DD-RSH-CAM relaxation of the host's own cell in our DFT code (16 atoms): 224 s on 8 vCPUs (Intel Xeon).", "DD-RSH-CAM band edges of the host in our DFT code (16 atoms): 260 s on 8 vCPUs (Intel Xeon).", "HSE06 single point of a reference in our DFT code, 2 runs (2 atoms): 16 to 17 s each on 8 vCPUs (AMD EPYC).", "r²SCAN single point, with a search for lower states, in our DFT code, 4 runs (64 atoms): 47 to 123 s each on 8 vCPUs (AMD EPYC).", "r²SCAN single point of a reference in our DFT code, 2 runs (2 atoms): 3 s each on 8 vCPUs (AMD EPYC).", "G₀W₀ of the host in our DFT code (16 atoms): 23 s on 16 vCPUs (AMD EPYC).", "G₀W₀ of a doped supercell in our DFT code, 2 runs (64 atoms): 81 to 84 s each on 16 vCPUs (AMD EPYC)."]}